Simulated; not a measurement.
{"formula": "ScZr2SnC", "space_group": "P4/mmm", "property": "Mössbauer parameters", "of": {"nucleus": "119Sn"}, "method": {"name": "r²SCAN", "program": "dft", "known_error": "In our tests its isomer shifts missed 27 measured ones by 0.12 mm/s on average, and its splittings were typically a quarter off, and too large for tin(II)."}, "notes": ["The parameters are for atoms at rest. Velocities are for the γ ray of 23.87 keV. The splitting has the sign of eQVzz, for the excited level's tabulated quadrupole moment Q of −132 mb (Stone, IAEA, INDC(NDS)-0833, 2021).", "The isomer shift is against CaSnO₃ or SnO₂, from the density at the nucleus by a straight line that is fitted to the measured shifts of 27 sites. How well it ranks similar crystals hasn't been tested.", "Spin–orbit coupling is left out, which can move the gradients at and beside Sn. In our tests it moved some heavy elements' by next to nothing, and Bi's in Bi₂Se₃ by over half."], "values": {"sites": {"Sn": {"isomer_shift_mm_per_s": 1.54, "quadrupole_splitting_mm_per_s": 0.1, "Vzz_1e21_V_per_m2": -1.2, "asymmetry": 0, "Vzz_axis": "along c"}}}, "structure": {"cell": {"a": 4.561, "c": 4.511}, "sites": [["Sc", "1a", 0, 0, 0], ["Zr", "2e", 0, 0.5, 0.5], ["Sn", "1c", 0.5, 0.5, 0], ["C", "1b", 0, 0, 0.5]], "relaxed_in": "r²SCAN", "starting_structure": "a calculated one from the Alexandria database"}, "ground_state": {"method": "r²SCAN", "program": "dft", "energy_above_hull_meV_per_atom": 116, "magnetic_order": "none"}, "notes_on_the_results": {"notes": ["By Löwdin's projections, Sn's valence shell holds 1.35 s and 3.25 p electrons, of which the p orbital along the axis of Vzz holds 1.07 electrons, and the two across it 1.09 each on average. These counts move charge from anions to cations, so they compare only between sites with like neighbours, and to about 0.03 electron. In our tests an imbalance of under 0.2 electron followed the gradient poorly. In a few test crystals an s electron was worth about +3.6 mm/s of shift, and a p electron −0.4."]}, "run_times": {"this_property": ["r²SCAN single point with electric field gradients, 2 runs (5 atoms): 25 s (2,016 k-points) and 41 s (4,056 k-points) on 4 vCPUs (Intel Xeon).", "r²SCAN single point (5 atoms, 896 k-points): 18 s on 4 vCPUs (Intel Xeon).", "Together these used 5.6 vCPU-minutes."]}}